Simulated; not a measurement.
{"formula": "ZrS2", "space_group": "R-3m", "property": "effective masses", "method": {"name": "r²SCAN+rVV10 without spin–orbit coupling or phonons, as the bare bands' conductivity masses, averaged over each edge's carriers at 300 K", "program": "The DFT code and BoltzTraP2 26.3.1", "known_error": "In our tests against HSE06 with spin–orbit coupling, r²SCAN's mean masses were 8% off for the electrons of 12 semiconductors and 13% off for the holes of nine, which were mostly too light."}, "notes": ["A carrier's mass is the harmonic mean over directions.", "The distance to the next band is the least at one k-point, among the states within 0.1 eV of the edge.", "Coordinates of k are in the reciprocal axes of the conventional cell."], "caution": "The crystal's structure or ground state is in some doubt; see the notes after the results.", "values": {"electron_mass_mₑ": 0.53, "electron_masses_by_direction_mₑ": {"in the ab plane": 0.46, "along c": 0.78}, "electron_density_of_states_mass_mₑ": 1.5, "effective_density_of_conduction_states_at_300_K_per_cm3": 4.4e+19, "conduction_bottom_at": "zone-boundary point k = (0, 0.5, 1)", "distance_to_the_next_conduction_band_eV": 2.31, "hole_mass_mₑ": 0.89, "hole_masses_by_direction_mₑ": {"in the ab plane": 2.0, "along c": 0.43}, "hole_density_of_states_mass_mₑ": 3.1, "effective_density_of_valence_states_at_300_K_per_cm3": 1.4e+20, "valence_top_at": "near k = (0.07, 0.07, 0)", "distance_to_the_next_valence_band_eV": 0.03}, "structure": {"cell": {"a": 3.679, "c": 17.975}, "sites": [["Zr", "3a", 0, 0, 0], ["S", "6c", 0, 0, 0.2532]], "relaxed_in": "r²SCAN+rVV10", "starting_structure": "a calculated one from the Alexandria database"}, "ground_state": {"method": "r²SCAN+rVV10", "program": "dft", "energy_above_hull_meV_per_atom": 8, "magnetic_order": "none"}, "notes_on_the_results": {"notes": ["The remaining notes are on the crystal's structure and ground state.", "The crystal lies 8 meV per atom above another structure of this formula, in space group P-3m1.", "At its size, the gap in r²SCAN+rVV10 is typically 20 to 40% too narrow, by our tests, and can be under half the real one."]}, "run_times": {"this_property": ["r²SCAN+rVV10 single point with band energies, 6 runs (3 atoms, 108 k-points): from 5 s (bands at 1 k-point) to 9 s (bands at 283 k-points) on 4 vCPUs (AMD EPYC), summing to 44 s.", "BoltzTraP2, band interpolation and Boltzmann transport (3 atoms, 4 bands, 591 irreducible k-points): 9 s on 4 vCPUs (AMD EPYC).", "Together these used 3.5 vCPU-minutes."]}}